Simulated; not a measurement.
{"formula": "InSe", "space_group": "R3m", "property": "Pockels effect", "method": {"name": "r²SCAN perturbation theory for χ⁽²⁾, the Raman tensors and the Born charges, and r²SCAN+rVV10 finite displacements for the vibrations at Γ, in a clamped cell at 0 K and at low optical frequency", "program": "The DFT code, with our own scripts for combining those by Veithen, Gonze and Ghosez's formula", "known_error": "In our tests on three crystals whose gaps in r²SCAN are under 1.5 eV, CdSe's r was 0.9 times the measured one, GaAs's 1.4 times, and CuCl's had the wrong sign."}, "notes": ["r is in Voigt's notation, with x along a and z along c. Symmetry gives the entries that aren't listed, and all change sign in the inverted crystal.", "Each largest value is over all polarisations of the light and directions of the field. The field's sense, which isn't given, is the one that makes r positive, and its parts' signs follow that.", "A field E changes the refractive index n by −n³rE/2."], "caution": "Some of these results are doubtful; see the notes after them.", "values": {"largest_r_pm_per_V": 3.01, "largest_n3r_pm_per_V": 59.8, "largest_n3r_over_the_permittivity_along_the_field_pm_per_V": 5.6, "of_the_largest_r": {"light_polarised": "at θ = 87° from z and φ = 30° from x", "field": "at θ = 89° from z and φ = 30° from x", "electrons_part_pm_per_V": 2.85, "ions_part_pm_per_V": 0.15, "clamped_permittivity_along_the_field": 10.7, "vibrations_that_give_most": [{"frequency_cm-1": 174, "part_pm_per_V": 0.13, "kinetic_energy": "63% on Se and 37% on In"}, {"frequency_cm-1": 40, "part_pm_per_V": 0.05, "kinetic_energy": "63% on In and 37% on Se"}, {"frequency_cm-1": 176, "part_pm_per_V": -0.03, "kinetic_energy": "60% on Se and 40% on In"}]}, "r_pm_per_V": {"r22": -3.0, "r33": -1.05, "r51": 0.16, "r13": 0.04}, "electrons_parts_pm_per_V": {"r22": -2.86, "r33": -1.06, "r51": -0.02, "r13": -0.02}, "ions_parts_pm_per_V": {"r22": -0.13, "r33": 0.01, "r51": 0.18, "r13": 0.06}, "refractive_indices_for_light_polarised": {"across c": 2.71, "along c": 2.643}}, "structure": {"cell": {"a": 4.019, "c": 25.252}, "sites": [["In", "3a", 0, 0, 0], ["In", "3a", 0, 0, 0.1103], ["Se", "3a", 0, 0, 0.2832], ["Se", "3a", 0, 0, 0.4938]], "relaxed_in": "r²SCAN+rVV10", "starting_structure": "a calculated one from the Materials Project"}, "ground_state": {"method": "r²SCAN+rVV10", "program": "dft", "energy_above_hull_meV_per_atom": 0, "magnetic_order": "none"}, "notes_on_the_results": {"notes": ["The electrons' response keeps r²SCAN's own gap, which is about 0.8 eV on its k-mesh, though a mesh can miss the band edges. The cell is clamped, as above its acoustic resonances, so the part that a piezoelectric strain adds is left out.", "The product n³r is largest for about the same light and field as r.", "The ratio of n³r to the clamped permittivity along the field is largest for about the same light and field as r.", "The k-points, the basis and the real-space grids leave an error of up to about 7% of the largest entry of χ⁽²⁾ or of the Raman tensors. That is the program's own bound, whose part from the k-points was 2 to 25 times the true error in our tests.", "The remaining notes are on the crystal's structure and ground state.", "At its size, the gap in r²SCAN+rVV10 is typically 20 to 40% too narrow, by our tests, and can be under half the real one."]}, "run_times": {"this_property": ["r²SCAN DFPT Raman tensors and χ⁽²⁾ with their ground state (4 atoms, 6×6×6 k-mesh, 10×10×10 k-mesh for the field's response in a reduced basis): 16 min on 16 vCPUs (Intel Xeon).", "r²SCAN+rVV10 finite-difference Γ-point phonons with their ground state (4 atoms, 242 k-points): 2.0 min on 16 vCPUs (AMD EPYC).", "r²SCAN DFPT permittivity and Born charges with their ground state (4 atoms, 242 k-points, 2,304-point k-mesh for the field's response in a reduced basis): 5.3 min on 16 vCPUs (AMD EPYC).", "Together these used 6.3 vCPU-hours."]}}